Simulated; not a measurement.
{"formula": "Ba2IrO4", "space_group": "P2_1/c", "property": "Bader charges", "method": {"name": "r²SCAN, with Bader's analysis of the density", "program": "our DFT code", "known_error": "In our tests on over 100 crystals, our DFT code's and VASP's mean charges of an element differed by 0.01 e in the median, and by about 0.3 e at most, in perchlorates, where our DFT code's match a calculation with all the electrons."}, "notes": ["Sites are numbered by element in the order of the structure's list, and are given only where an element's atoms differ by 0.05 e or more.", "A Bader charge is not an oxidation state: in a salt it's usually smaller, and in an alloy it also counts how the atoms share the space.", "Our own script averages the atoms' charges, and gives any maximum of the density on a bond between two like atoms of a non-metal or metalloid to those atoms.", "The values leave out spin–orbit coupling.", "The remaining notes are on the crystal's structure and ground state.", "With spin–orbit coupling a gap in r²SCAN is usually too narrow, so it needn't be nearer the real one than the gap without.", "The magnetic orders were compared without spin–orbit coupling, which is strong on Ir, and can change which is lowest.", "r²SCAN can choose the wrong magnetic order, or give one to a crystal that really has none."], "caution": "The crystal's structure or ground state is in some doubt; see the notes after the results.", "structure": {"cell": {"a": 6.576, "b": 7.483, "c": 11.826, "beta": 118.47}, "sites": [["Ba", "4e", 0.0013, 0.0411, 0.2798], ["Ba", "4e", 0.3529, 0.6757, 0.5816], ["Ir", "4e", 0.3328, 0.1953, 0.5868], ["O", "4e", 0.0631, 0.2424, 0.0981], ["O", "4e", 0.2485, 0.1524, 0.938], ["O", "4e", 0.3493, 0.6931, 0.8716], ["O", "4e", 0.3775, 0.5026, 0.1951]], "relaxed_in": "r²SCAN", "starting_structure": "a guess, made by putting other elements into another crystal's structure, and relaxing or resizing it with learned potentials"}, "values": {"mean_charges_e": {"Ba": 1.59, "Ir": 1.45, "O": -1.15}, "charges_of_unlike_sites_e": {"O1": -1.15, "O2": -1.2, "O3": -1.15, "O4": -1.12}, "mean_basin_volumes_Å3": {"Ba": 24.7, "Ir": 18.1, "O": 15.1}}, "ground_state": {"method": "r²SCAN", "program": "our DFT code", "energy_above_hull_meV_per_atom": 67, "magnetic_order": "antiferromagnetic"}, "notes_on_the_results": {"notes": ["The remaining notes are on the crystal's structure and ground state.", "Another structure of this formula, one built by analogy with a form of Sr₂IrO₄, in space group I4_1/acd, lies 55 meV per atom below the crystal.", "Another structure of this formula, one from the Materials Project in space group I4/mmm, lies 53 meV per atom below the crystal.", "The ground state's band edges weren't searched for again with spin–orbit coupling, so its gap with that may be too wide.", "Without a U, the gap in r²SCAN of a compound with moments on an open d shell can be several times too narrow."]}, "run_times": {"this_property": ["Our DFT code, r²SCAN single point with Bader charges (56 atoms, 45 k-points, spin-polarised): 4.4 min on 16 vCPUs (AMD EPYC)."]}}